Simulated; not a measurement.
{"series": "The ions of Si(OH)₂₋ₙ(OtBu)ₙ, in the gas", "what_changes": "the number of OH ligands that OtBu replaces, n", "about": "These values are gathered from the members' own records, and the series may have further members that aren't given here. A pair of members is compared in the methods that have both. The methods disagree on it if two put it in opposite orders, each by more than any stated margin, and it's otherwise too close to tell if one is within that margin. Signs are counted likewise. A percentage is null where the mean size is within the margin. Agreement between methods doesn't show that they're right.", "quantities": [{"quantity": "the vertical ionisation energy, in eV", "methods_and_checks": ["Single points in PySCF, in a triple-zeta basis with diffuse functions (quadruple zeta for CCSD(T)), on ωB97X-D3(BJ) structures, with a shared spin–orbit shift and, unless the value is vertical, zero-point energy. A member may never have been made. The check that follows covers only the members that are marked as within it. On 58 measured vertical ionisation energies of main-group molecules (all closed-shell, and mostly halides, hydrides and organics), ωB97M-V is off by a mean of 0.14 eV (1.3%), which passes the limit of 3% that was set beforehand, as do its trends."], "members": [{"member": "Si(OH)2", "ωB97M-V": 9.74, "PBE0-D3(BJ)": 9.58, "r²SCAN-D4": 9.42, "B2GP-PLYP-D3(BJ)": 9.63, "CCSD(T)": 9.77}, {"member": "Si(OH)(OtBu)", "ωB97M-V": 9.11, "PBE0-D3(BJ)": 8.9, "r²SCAN-D4": 8.73, "B2GP-PLYP-D3(BJ)": 8.96, "CCSD(T)": 9.13}, {"member": "Si(OtBu)2", "ωB97M-V": 8.53, "PBE0-D3(BJ)": 8.28, "r²SCAN-D4": 8.1, "B2GP-PLYP-D3(BJ)": 8.38}], "agreement": {"margin": 0.05, "all methods": {"on_each_member's_sign": {"agree": 3, "disagree": 0}, "on_each_pair's_order": {"agree": 3, "disagree": 0}}, "PBE0-D3(BJ) against ωB97M-V": {"on_each_member's_sign": {"agree": 3, "disagree": 0}, "on_each_pair's_order": {"agree": 3, "disagree": 0}, "mean_difference": -0.207, "mean_absolute_difference_as_percent_of_the_mean_size": 2.3, "mean_absolute_difference_in_changes_between_members_as_percent_of_their_mean_size": 7.4}, "r²SCAN-D4 against ωB97M-V": {"on_each_member's_sign": {"agree": 3, "disagree": 0}, "on_each_pair's_order": {"agree": 3, "disagree": 0}, "mean_difference": -0.377, "mean_absolute_difference_as_percent_of_the_mean_size": 4.1, "mean_absolute_difference_in_changes_between_members_as_percent_of_their_mean_size": 9.1}, "B2GP-PLYP-D3(BJ) against ωB97M-V": {"on_each_member's_sign": {"agree": 3, "disagree": 0}, "on_each_pair's_order": {"agree": 3, "disagree": 0}, "mean_difference": -0.137, "mean_absolute_difference_as_percent_of_the_mean_size": 1.5, "mean_absolute_difference_in_changes_between_members_as_percent_of_their_mean_size": 3.3}, "CCSD(T) against ωB97M-V": {"on_each_member's_sign": {"agree": 2, "disagree": 0}, "on_each_pair's_order": {"agree": 1, "disagree": 0}, "mean_difference": 0.025, "mean_absolute_difference_as_percent_of_the_mean_size": 0.3, "mean_absolute_difference_in_changes_between_members_as_percent_of_their_mean_size": 1.6}}}, {"quantity": "the adiabatic ionisation energy, in eV", "methods_and_checks": ["Single points in PySCF, in a triple-zeta basis with diffuse functions (quadruple zeta for CCSD(T)), on ωB97X-D3(BJ) structures, with a shared spin–orbit shift and, unless the value is vertical, zero-point energy. A member may never have been made. Each ion has the lowest form that any start reached. Other isomers weren't searched for, and may lie lower. The check that follows covers only the members that are marked as within it. On 34 measured adiabatic ionisation energies of main-group molecules (mostly small hydrides, halides and alkyls, and none of Ga, In, Sn or Zn), ωB97M-V is off by a mean of 0.16 eV (1.6%), which passes the limit of 3% that was set beforehand, as do its trends."], "members": [{"member": "Si(OH)2", "ωB97M-V": 9.12, "PBE0-D3(BJ)": 8.94, "r²SCAN-D4": 8.79, "B2GP-PLYP-D3(BJ)": 8.99, "CCSD(T)": 9.14}, {"member": "Si(OH)(OtBu)", "ωB97M-V": 8.46, "PBE0-D3(BJ)": 8.24, "r²SCAN-D4": 8.08, "B2GP-PLYP-D3(BJ)": 8.3, "CCSD(T)": 8.48}, {"member": "Si(OtBu)2", "ωB97M-V": 7.95, "PBE0-D3(BJ)": 7.71, "r²SCAN-D4": 7.55, "B2GP-PLYP-D3(BJ)": 7.77}], "agreement": {"margin": 0.05, "all methods": {"on_each_member's_sign": {"agree": 3, "disagree": 0}, "on_each_pair's_order": {"agree": 3, "disagree": 0}}, "PBE0-D3(BJ) against ωB97M-V": {"on_each_member's_sign": {"agree": 3, "disagree": 0}, "on_each_pair's_order": {"agree": 3, "disagree": 0}, "mean_difference": -0.213, "mean_absolute_difference_as_percent_of_the_mean_size": 2.5, "mean_absolute_difference_in_changes_between_members_as_percent_of_their_mean_size": 5.1}, "r²SCAN-D4 against ωB97M-V": {"on_each_member's_sign": {"agree": 3, "disagree": 0}, "on_each_pair's_order": {"agree": 3, "disagree": 0}, "mean_difference": -0.37, "mean_absolute_difference_as_percent_of_the_mean_size": 4.3, "mean_absolute_difference_in_changes_between_members_as_percent_of_their_mean_size": 6.0}, "B2GP-PLYP-D3(BJ) against ωB97M-V": {"on_each_member's_sign": {"agree": 3, "disagree": 0}, "on_each_pair's_order": {"agree": 3, "disagree": 0}, "mean_difference": -0.157, "mean_absolute_difference_as_percent_of_the_mean_size": 1.8, "mean_absolute_difference_in_changes_between_members_as_percent_of_their_mean_size": 4.3}, "CCSD(T) against ωB97M-V": {"on_each_member's_sign": {"agree": 2, "disagree": 0}, "on_each_pair's_order": {"agree": 1, "disagree": 0}, "mean_difference": 0.02, "mean_absolute_difference_as_percent_of_the_mean_size": 0.2, "mean_absolute_difference_in_changes_between_members_as_percent_of_their_mean_size": 0.0}}}, {"quantity": "the peak of the total cross section for ionisation by electrons, in Å²", "methods_and_checks": ["The binary-encounter-Bethe (BEB) model, on PySCF's Hartree–Fock orbitals with its threshold moved to DFT's ionisation energy, or on G₀W₀'s levels from ωB97X-D3(BJ). Both have core potentials beyond Ne. On 13 measured peak cross sections of main-group molecules (etchants, CO2 and halides of Si, Ga, Ge and Sn), BEB on Hartree–Fock's levels is off by a mean of 1.54 Å² (20.6%), and it misses the limits that were set beforehand (20% in values, 50% in their differences, and 85% of those with the right sign). On those 13, BEB on G₀W₀'s levels is off by 22.7%, and misses the limits too. On 7 more (alcohols, oxides of nitrogen and C2H2), which are too few to judge, the two are off by 12.5% and 20.6%, or 16.1% and 19.5% with a rough value for SiMe4."], "members": [{"member": "Si(OH)2", "BEB on Hartree–Fock's levels": 6.37, "BEB on G₀W₀'s levels": 7.09}, {"member": "Si(OH)(OtBu)", "BEB on Hartree–Fock's levels": 16.3, "BEB on G₀W₀'s levels": 18.4}, {"member": "Si(OtBu)2", "BEB on Hartree–Fock's levels": 26.2, "BEB on G₀W₀'s levels": 29.8}], "agreement": {"BEB on G₀W₀'s levels against BEB on Hartree–Fock's levels": {"on_each_member's_sign": {"agree": 3, "disagree": 0}, "on_each_pair's_order": {"agree": 3, "disagree": 0}, "mean_difference": 2.14, "mean_absolute_difference_as_percent_of_the_mean_size": 13.1, "mean_absolute_difference_in_changes_between_members_as_percent_of_their_mean_size": 14.5}}}, {"quantity": "the mean static electronic polarisability, in Å³", "methods_and_checks": ["ωB97M-V without its VV10 term, in PySCF, with all electrons in x2c-TZVPPall and diffuse functions. The polarisability is the electronic part alone, from the dipole in small static fields. The check that follows covers only the members that are marked as within it. On 16 measured polarisabilities (of hydrides, halides, three metallocenes and OsO4), ωB97M-V is off by a mean of 0.31 Å³ (3.6%), which passes the limit of 6% that was set beforehand, as do its trends."], "members": [{"member": "Si(OH)2", "ωB97M-V": 5.88}, {"member": "Si(OH)(OtBu)", "ωB97M-V": 13.1}, {"member": "Si(OtBu)2", "ωB97M-V": 20.4}]}]}